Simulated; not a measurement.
{"formula": "Na4Fe2O5", "space_group": "P2_1/c", "property": "magnetic ordering temperature, exchange couplings and magnons", "method": {"name": "r²SCAN linear response, with a classical Monte Carlo", "program": "The DFT code and UppASD 6.0.2", "known_error": "On insulators it came within a fifth of the measured ordering temperature for 10 of 16 in our first test, but within a quarter for only 3 of 11 in a second, where it gave 0.5 to 5 times the measured one."}, "notes": ["The spins are turned slightly, with all the electrons free to relax, and the energy is mapped on E = −Σ J e·e over pairs of unit vectors, so a positive J favours parallel spins.", "The magnons are from linear spin-wave theory without anisotropy.", "The response is on a k-mesh of 36 points, with 452 empty bands and a smearing of 0.05 eV.", "The response leaves out the U with which the crystal was relaxed.", "The Curie–Weiss temperature is much rougher than an ordering temperature, and can have the wrong sign where couplings compete.", "A coupling's neighbours are the number of such pairs that an atom of its first site has, on average.", "With the same couplings, quantum spins S would have mean-field and Curie–Weiss temperatures (S + 1)/S times as large as these classical ones.", "For Cr, Mn, Fe and Ni, r²SCAN's couplings are about 1.1 to 1.7 times too strong (judging by Alaei et al., arXiv:2504.15764). Classical spins order too low, which partly hides that in the temperature.", "An element's sites are numbered as they come in the structure.", "The remaining notes are on the crystal's structure and ground state.", "In our tests on oxides, the gap in r²SCAN with a U missed measured ones by 0.5 eV on average, and was about as often too wide as too narrow.", "r²SCAN+U can choose the wrong magnetic order, or give one to a crystal that really has none."], "caution": "Some of these results are doubtful; see the notes after them.", "values": {"neel_temperature_K": 401, "mean_field_temperature_K": 1050, "curie_weiss_temperature_K": -1040, "model_keeps_the_order": true, "magnon_bandwidth_meV": 116, "fastest_magnon_speed_km_per_s": 40, "slowest_magnon_speed_km_per_s": 4.3, "mean_spins_with_what_they_induce_μB": {"Fe1": 4.7, "Fe2": 4.69}, "chief_couplings": [{"pair": "Fe2–Fe2", "distance_Å": 3.33, "neighbours": 2, "spins": "opposed", "J_meV": -74.8}, {"pair": "Fe2–Fe2", "distance_Å": 6.27, "neighbours": 1, "spins": "opposed", "J_meV": -1.2}, {"pair": "Fe1–Fe1", "distance_Å": 3.36, "neighbours": 2, "spins": "opposed", "J_meV": -71.0}, {"pair": "Fe1–Fe2", "distance_Å": 3.69, "neighbours": 1, "spins": "opposed", "J_meV": -122.5}]}, "structure": {"cell": {"a": 9.084, "b": 5.669, "c": 12.959, "beta": 118.18}, "sites": [["Na", "4e", 0.1064, 0.1142, 0.1239], ["Na", "4e", 0.2006, 0.5924, 0.0382], ["Na", "4e", 0.3038, 0.0732, 0.9647], ["Na", "4e", 0.3717, 0.6196, 0.8669], ["Fe", "4e", 0.0416, 0.6144, 0.1987], ["Fe", "4e", 0.4557, 0.1589, 0.797], ["O", "4e", 0.0513, 0.2398, 0.9447], ["O", "4e", 0.0807, 0.6697, 0.8213], ["O", "4e", 0.2573, 0.5123, 0.241], ["O", "4e", 0.3903, 0.0645, 0.2025], ["O", "4e", 0.4676, 0.7396, 0.0519]], "relaxed_in": "r²SCAN+U (U = 2.5 eV on Fe)", "starting_structure": "a measured one from the Crystallography Open Database"}, "ground_state": {"method": "r²SCAN+U", "program": "dft", "energy_above_hull_meV_per_atom": 9, "magnetic_order": "antiferromagnetic"}, "notes_on_the_results": {"notes": ["In this calculation it is an insulator. The moments on O1 (0.24 μB) and O5 (0.25 μB) count as induced, and not as spins.", "All of one atom's couplings add up to: Fe1 +267, Fe2 +275 meV. In such a sum each counts as positive where it favours this order. The model fades them out between 7 and 14 Å, and each sum is of the faded ones, though the chief couplings are given whole. In the model, parallel spins lie 269 meV per spin above this order, with the structure held.", "In the model this order is stable against every small turn, so no spiral, canting or other order lies lower.", "In one direction its order has next to no stiffness, since its layers or chains are hardly coupled or since couplings cancel, and a lone layer or chain of such spins never quite orders. So the Monte Carlo's figure is only an estimate: the temperature at which the order spreads across the finite sample that was simulated, or across one of its layers. Whether and where the real crystal orders would depend on its anisotropy and on quantum fluctuations, which are left out."]}, "run_times": {"this_property": ["r²SCAN single point (44 atoms, 32 k-points, spin-polarised, light settings): 63 s on 16 vCPUs (Intel Xeon).", "r²SCAN single point with exchange couplings (44 atoms, 36 k-points, spin-polarised): 26 min on 16 vCPUs (Intel Xeon).", "UppASD, classical Heisenberg Monte Carlo temperature scan with the model's ground state and spin waves (8 spins and 614 couplings per cell, supercells of some thousands of spins): 39 s on 16 vCPUs (AMD EPYC).", "Together these used 7.3 vCPU-hours."]}}